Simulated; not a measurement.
{"formula": "Bi4Se3", "space_group": "R-3m", "property": "pair of antisites", "of": {"defect": "Bi and Se on each other's sites", "charge": 0}, "method": {"name": "r²SCAN+rVV10 supercell, relaxed in a fixed cell", "program": "dft", "known_error": "It wasn't checked against measurement; in seven tests a larger cell changed it by up to 0.34 eV, and may change it by more where the two atoms aren't neighbours or leave their sites."}, "notes": ["Two nearby atoms of unlike elements, from among Bi and Se, were exchanged in a supercell of 49 atoms that repeats every 11.3 Å, and all atoms were relaxed in the fixed cell.", "An element's sites are numbered in the order in which the structure lists them.", "The values leave out spin–orbit coupling."], "caution": "The crystal's structure or ground state is in some doubt; see the notes after the results.", "values": {"energy_to_exchange_two_nearby_atoms_eV": 0.05}, "structure": {"cell": {"a": 4.269, "c": 40.779}, "sites": [["Bi", "6c", 0, 0, 0.1456], ["Bi", "6c", 0, 0, 0.2879], ["Se", "3a", 0, 0, 0], ["Se", "6c", 0, 0, 0.4156]], "relaxed_in": "r²SCAN+rVV10", "starting_structure": "a measured one from the Crystallography Open Database"}, "ground_state": {"method": "r²SCAN+rVV10", "program": "dft", "energy_above_hull_meV_per_atom": 5, "magnetic_order": "none"}, "notes_on_the_results": {"notes": ["The cheapest pair is Bi1–Se2 (3.57 Å), whose exchange takes 0.05 eV.", "The mean distance to the atoms that were nearest to each site goes from 3.00 to 2.81 Å with Se on Bi1's site (3 Bi) and from 2.89 to 3.07 Å with Bi on Se2's site (3 Bi).", "A learned potential (PET-OMat) gave DFT its first guesses, and found no other low minimum by pushing the atoms around this pair, leaving aside any in which it goes back. Also relaxed: Bi1–Se1 (5.94 Å), 0.61 eV higher. Further pairs were relaxed only with that potential, which puts Bi2–Se2 (2.89 Å) and Bi2–Se1 (3.08 Å) higher, though it can misrank them. The relaxation kept any symmetry that the pair has, which may be all that stops its atoms from going back.", "The remaining notes are on the crystal's structure and ground state.", "The ground state's bands, in r²SCAN+rVV10, touch or overlap only slightly, and that functional can close a real gap."]}, "run_times": {"this_property": ["The learned potential PET-OMat, relaxations of a supercell with an antisite pair (49 atoms, 4 defect positions): 24 s on 16 vCPUs (Intel Xeon).", "r²SCAN+rVV10 relaxation in a fixed cell, 3 runs (49 atoms, 18 k-points): from 87 s (5 steps) to 1.9 min (6 steps) on 16 vCPUs (AMD EPYC), summing to 5.0 min.", "r²SCAN+rVV10 single point, 2 runs: 36 s (7 atoms, 700 k-points) and 4.8 min (49 atoms, 100 k-points) on 16 vCPUs (AMD EPYC).", "r²SCAN+rVV10 single point (7 atoms, 126 k-points): 24 s on 4 vCPUs (AMD EPYC).", "Together these used 2.9 vCPU-hours.", "Its runs, timed or not, include those on the perfect crystal."]}}